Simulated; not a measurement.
{"formula": "HfZnGaAl", "space_group": "Pmmm", "property": "electron–phonon coupling and superconductivity", "method": {"name": "Harmonic phonons and their coupling to the electrons by linear response in PBEsol, with spin–orbit coupling, and then the isotropic Eliashberg equations, with an assumed μ* of 0.13, the conventional value (arXiv:cond-mat/9604124), which we take at the phonons' root mean square energy", "program": "dft", "known_error": "In our tests on 11 heavy superconductors it gave 0.4 to 3.4 times the measured transition temperatures, and typically 0.8 times."}, "notes": ["The mesh of phonons stands for a supercell 12 Å wide. The electrons' smearing of 0.4 eV, with which the phonons were calculated, can hide a weak charge-density wave. For the sums over the Fermi surface, the phonons and their coupling were interpolated onto a much denser mesh.", "A transition temperature of zero means that none was found down to 0.1 K.", "It's in PBEsol since we don't run r²SCAN's linear response with spin–orbit coupling."], "caution": "Some of these results are doubtful; see the notes after them.", "structure": {"cell": {"a": 3.989, "b": 4.009, "c": 4.05}, "sites": [["Hf", "1a", 0, 0, 0], ["Zn", "1g", 0, 0.5, 0.5], ["Ga", "1f", 0.5, 0.5, 0], ["Al", "1d", 0.5, 0, 0.5]], "relaxed_in": "r²SCAN", "starting_structure": "a calculated one from the Alexandria database"}, "values": {"electron_phonon_coupling_lambda": 0.21, "lambda_by_the_element_that_moves": {"Hf": 0.06, "Zn": 0.05, "Ga": 0.05, "Al": 0.05}, "three_lowest_branches_share_of_lambda_percent": 31, "most_strongly_coupled_share_of_the_zone_that_gives_half_of_lambda_percent": 41, "superconducting_temperature_K": 0.0, "superconducting_temperature_at_other_mu_star_K": {"0.10": 0, "0.16": 0}, "superconducting_temperature_anisotropic_K": 0.0, "sommerfeld_coefficient_with_phonon_enhancement_mJ_per_K2_per_mol_of_formula_units": 2.8, "states_of_both_spins_at_fermi_level_per_eV_per_atom": 0.24, "plasma_energy_eV": 5.9, "root_mean_square_fermi_speed_1e6_m_per_s": 0.93, "coupling_weighted_logarithmic_mean_phonon_energy_meV": 18, "coupling_weighted_root_mean_square_phonon_energy_meV": 22, "lambda_times_mean_square_phonon_energy_meV2": 100, "phonon_energy_below_which_half_of_lambda_lies_meV": 17, "highest_phonon_energy_meV": 40}, "ground_state": {"method": "r²SCAN", "program": "dft", "energy_above_hull_meV_per_atom": 2, "magnetic_order": "none"}, "notes_on_the_results": {"notes": ["The values aren't for the structure given, but for the one to which it relaxes again in PBEsol without spin–orbit coupling, where its volume is 1.3% smaller.", "With an eighth of the points on the mesh for the Fermi surface, λ comes out within 1%. The full mesh's density of states is within 3% of the converged one. The phonons' own mesh wasn't refined. The phonons were calculated directly at none of the wavevectors that would double the primitive cell, so an instability there could be missed."]}, "run_times": {"this_property": ["PBEsol single point (4 atoms, 128 k-points): 7 s on 4 vCPUs (Intel Xeon).", "PBEsol relaxation (4 atoms, 588 k-points, 5 steps): 20 s on 4 vCPUs (Intel Xeon).", "PBEsol relaxation (4 atoms, 3,168 k-points, 5 steps): 13 s on 16 vCPUs (Intel Xeon).", "PBEsol+SOC DFPT electron–phonon coupling with its ground state, Boltzmann resistivity and Eliashberg equations (4 atoms, 9×9×9 k-mesh, 3×3×3 q-mesh, 22×22×22 fine k- and q-mesh): 13 min on 60 vCPUs (Intel Xeon).", "Together these used 13 vCPU-hours."]}}